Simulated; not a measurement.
{"formula": "La2InAlO6", "space_group": "P2_1/c", "property": "electronic permittivity and Born charges", "method": {"name": "HSE06 perturbation theory, with the ions held, on the structure from r²SCAN", "program": "dft", "known_error": "In our tests of HSE06 on 19 crystals without moments, the electronic permittivity was typically 2% from the measured one, and at worst 35% too low."}, "notes": ["The indices and the reflectance, at normal incidence, hold well below the gap and above the vibrations, and the polarisability is by Clausius and Mossotti's relation. A single permittivity is a mean over directions, and the single index and the reflectance follow from the mean electronic permittivity. The principal indices are listed lowest first, and the birefringence is their spread.", "Tensors have x along a and y in the plane of a and b, and a Born tensor is that of the atom at its site's listed position, with a row for each direction of the field. An element's sites are numbered in the structure's order.", "The structure's stability wasn't tested in HSE06.", "The remaining notes are on the crystal's structure and ground state.", "The gap in r²SCAN is typically 20 to 30% too narrow, by our tests."], "values": {"electronic_permittivity": 4.16, "refractive_index": 2.04, "principal_refractive_indices": [2.025, 2.036, 2.057], "birefringence": 0.032, "reflectance_below_the_gap": 0.117, "electronic_polarisability_Å3_per_formula_unit": 15.3, "electronic_permittivity_tensor": [[4.23, 0, 0.02], [0, 4.14, 0], [0.02, 0, 4.1]], "born_charges_e": [{"site": "La", "mean": 4.18, "tensor": [[4.38, -0.25, 0.06], [-0.08, 4.15, 0.02], [-0.05, -0.04, 3.99]]}, {"site": "In", "mean": 3.21, "tensor": [[3.23, 0.03, -0.08], [-0.17, 3.16, 0.1], [0.23, 0, 3.24]]}, {"site": "Al", "mean": 3.21, "tensor": [[3.21, -0.07, -0.03], [-0.09, 3.19, -0.09], [-0.08, -0.03, 3.24]]}, {"site": "O1", "mean": -2.47, "tensor": [[-2.63, -0.26, -0.05], [-0.2, -2.24, 0.02], [-0.06, 0, -2.54]]}, {"site": "O2", "mean": -2.46, "tensor": [[-2.52, 0.05, 0], [0.07, -2.52, 0.09], [0.01, 0.12, -2.34]]}, {"site": "O3", "mean": -2.46, "tensor": [[-2.45, -0.05, 0.06], [-0.06, -2.56, 0.11], [0.04, 0.15, -2.35]]}]}, "structure": {"cell": {"a": 5.592, "b": 5.634, "c": 9.676, "beta": 124.88}, "sites": [["La", "4e", 0.2594, 0.0341, 0.7505], ["In", "2a", 0, 0, 0], ["Al", "2d", 0.5, 0, 0.5], ["O", "4e", 0.1815, 0.0205, 0.2649], ["O", "4e", 0.2727, 0.7001, 0.0436], ["O", "4e", 0.3483, 0.2266, 0.0463]], "relaxed_in": "r²SCAN", "starting_structure": "a calculated one from the Alexandria database"}, "ground_state": {"method": "r²SCAN", "program": "dft", "energy_above_hull_meV_per_atom": 37, "magnetic_order": "none"}, "run_times": {"this_property": ["HSE06 single point (20 atoms, 12 k-points): 6 s on 16 vCPUs (AMD EPYC).", "HSE06 DFPT permittivity and Born charges with their ground state (20 atoms, 12 k-points, further k-points of its own for the field's response): 2.7 min on 16 vCPUs (Intel Xeon).", "Together these used 45 vCPU-minutes."]}}